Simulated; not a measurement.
{"formula": "ZnSiAsP", "space_group": "I2_12_12_1", "property": "Pockels effect", "method": {"name": "r²SCAN perturbation theory for χ⁽²⁾, the Raman tensors, the Born charges and the vibrations at Γ, in a clamped cell at 0 K and at low optical frequency", "program": "The DFT code, with our own scripts for combining those by Veithen, Gonze and Ghosez's formula", "known_error": "In our tests on three crystals whose gaps in r²SCAN are under 1.5 eV, CdSe's r was 0.9 times the measured one, GaAs's 1.4 times, and CuCl's had the wrong sign."}, "notes": ["r is in Voigt's notation, with x, y and z along a, b and c. Symmetry gives the entries that aren't listed, and all change sign in the inverted crystal.", "Each largest value is over all polarisations of the light and directions of the field. The field's sense, which isn't given, is the one that makes r positive, and its parts' signs follow that.", "A field E changes the refractive index n by −n³rE/2.", "The remaining notes are on the crystal's structure and ground state.", "The gap in r²SCAN is typically 20 to 30% too narrow, by our tests."], "values": {"largest_r_pm_per_V": 2.73, "largest_n3r_pm_per_V": 88.7, "largest_n3r_over_the_permittivity_along_the_field_pm_per_V": 7.46, "of_the_largest_r": {"light_polarised": "at θ = 55° from z and φ = 46° from x", "field": "at θ = 53° from z and φ = 43° from x", "electrons_part_pm_per_V": 3.01, "ions_part_pm_per_V": -0.28, "clamped_permittivity_along_the_field": 11.9, "vibrations_that_give_most": [{"frequency_cm-1": 180, "part_pm_per_V": -0.11, "kinetic_energy": "40% on Zn, 30% on P and 29% on Si"}, {"frequency_cm-1": 143, "part_pm_per_V": -0.07, "kinetic_energy": "59% on As, 25% on Zn and 15% on Si"}, {"frequency_cm-1": 446, "part_pm_per_V": -0.06, "kinetic_energy": "49% on P and 47% on Si"}]}, "r_pm_per_V": {"r63": 2.4, "r41": 2.39, "r52": 2.31}, "electrons_parts_pm_per_V": {"r63": 2.64, "r41": 2.59, "r52": 2.59}, "ions_parts_pm_per_V": {"r63": -0.24, "r41": -0.21, "r52": -0.28}, "refractive_indices_for_light_polarised": {"along a": 3.182, "along b": 3.18, "along c": 3.209}}, "structure": {"cell": {"a": 5.471, "b": 5.509, "c": 10.694}, "sites": [["Zn", "4c", 0, 0.25, 0.1175], ["Si", "4c", 0, 0.25, 0.6213], ["As", "4a", 0.26, 0, 0.25], ["P", "4b", 0.25, 0.5197, 0]], "relaxed_in": "r²SCAN", "starting_structure": "a calculated one from the Materials Project"}, "ground_state": {"method": "r²SCAN", "program": "dft", "energy_above_hull_meV_per_atom": 8, "magnetic_order": "none"}, "notes_on_the_results": {"notes": ["The electrons' response keeps r²SCAN's own gap, which is about 1.5 eV on its k-mesh, though a mesh can miss the band edges. The cell is clamped, as above its acoustic resonances, so the part that a piezoelectric strain adds is left out.", "The product n³r is largest for about the same light and field as r.", "The ratio of n³r to the clamped permittivity along the field is largest for about the same light and field as r."]}, "run_times": {"this_property": ["r²SCAN DFPT Raman tensors and χ⁽²⁾ with their ground state (8 atoms, 5×5×5 k-mesh, 9×9×9 k-mesh for the density and further k-points of its own for the field's response): 5.1 min on 16 vCPUs (AMD EPYC).", "r²SCAN DFPT Γ-point phonons, permittivity and Born charges with their ground state (8 atoms, 128 k-points, 432-point k-mesh for the density and further k-points of its own for the field's response): 43 s on 16 vCPUs (AMD EPYC).", "Together these used 94 vCPU-minutes."]}}